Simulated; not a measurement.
{"formula": "ScW2Al4", "space_group": "I4/mmm", "property": "optical response and colour of a metal", "method": {"name": "r²SCAN", "program": "dft", "known_error": "In our tests on 21 metals, its reflectance near 633 nm missed the measured one by 4 percentage points in the median, but by 19 to 28 in copper, TiN and AuAl₂, and in an earlier test by 38 in VN."}, "notes": ["The spectrum is that of independent particles, without local fields or spin–orbit coupling. The free electrons' damping isn't calculated, but taken as 0.1 eV. The transitions between bands are smeared by 0.1 eV, and their lifetimes, which would smooth peaks and dips, are left out.", "A reflectance is a flat surface's at normal incidence, and the colour is that of its mirror reflection in daylight. They and ε are means over polarisations. The film is free-standing and has that mean ε, and the sunlight is AM1.5G. The sphere is far smaller than the wavelength, and a value for a range is a mean over photon energy.", "The lowest plasmon is taken as the first energy at which ε₁ rises through zero with an ε₂ under 2, or under 5 if that zero is sharp. The strongest peak of energy loss can lie far higher. Over 8 eV ε₁ often grazes zero, so the plasmon can be many eV wide, and another zero could have counted. Its energy hasn't been tested against measurement."], "structure": {"cell": {"a": 6.604, "c": 5.289}, "sites": [["Sc", "2a", 0, 0, 0], ["W", "4d", 0, 0.5, 0.25], ["Al", "8h", 0.304, 0.304, 0]], "relaxed_in": "r²SCAN", "starting_structure": "a calculated one, made by putting other elements into a structure from the Materials Project or the Crystallography Open Database and relaxing it with the learned potential PET-OMat"}, "values": {"unscreened_plasma_energy_of_free_electrons_eV": 4.01, "least_unscreened_plasma_energy_over_polarisations_eV": 3.37, "polarisation_of_plasmon_and_onset": "across c", "lowest_plasmon_eV": 17.77, "interband_onset_eV": null, "reflectance_percent": {"450 nm": 46, "550 nm": 46, "633 nm": 53, "650 nm": 52}, "permittivity_at_633_nm": {"ε1": 0.85, "ε2": 19}, "interband_ε2": {"0.5 eV": 51, "0.75 eV": 42, "1 eV": 27, "1.25 eV": 23, "1.5 eV": 20, "2 eV": 18, "3 eV": 12, "5 eV": 12}, "colour_CIELAB": {"L*": 75, "a*": 5, "b*": 2, "C*": 5}, "sunlight_absorbed_by_an_opaque_piece_percent": 45, "daylight_through_a_10_nm_film_percent": 29, "width_of_hyperbolic_range_eV": 0.0, "absorption_of_a_small_sphere_in_water_um2_per_um3": {"400 to 700 nm": 16, "700 to 1350 nm": 6.1}, "mean_interband_ε2_from_800_to_2500_nm": 31}, "ground_state": {"method": "r²SCAN", "program": "dft", "energy_above_hull_meV_per_atom": 18, "magnetic_order": "none"}, "notes_on_the_results": {"notes": ["The free electrons' plasma energy is 4.01 eV (4.3 across c and 3.4 along c). The plasmon is given for light polarised across c, where the crystal conducts best. That polarisation's ε₁ first rises through zero at 1.69 eV, but with an ε₂ of 17 that is too damped to count as a plasmon. The lowest zero that is sharp, or has little loss, is the plasmon at 17.77 eV.", "Up to 8 eV, the mean ε₂ of the transitions between bands has a local peak of 14 at 5.3 eV. For light polarised across c, the ε₂ of the transitions between bands is already over 1 at 0.3 eV, the lowest energy that is looked at, so no onset is given. A clear window, in which it stays under 1 just above the plasmon, is looked for only where the plasmon lies under 5 eV.", "At 633 nm, by axis, ε is −1.6 + 20i across c and 5.7 + 18i along c. Depending on the polarisation, it reflects 55% across c and 48% along c, a contrast of 7 points.", "The absorption of a small sphere of it in water has no strong, clear peak between 0.5 and 5 eV, but rises to 35 μm² per μm³ by 5 eV. The sphere's plasmon needs ε₁ near −3.5 and a small ε₂.", "From 0.81 eV to 1.68 eV, ε₁ is negative for one polarisation and positive for another, and that is the widest of several such stretches. But to count as hyperbolic it has to be larger in size than ε₂ in both, and no such range is 0.05 eV wide. Within that stretch it comes nearest at 1.12 eV, where ε is −14 + 25i across c and 12 + 25i along c."]}, "run_times": {"this_property": ["r²SCAN single point with independent-particle optics (7 atoms, 8×8×8 k-mesh, 77 bands, k·p interpolation between the k-points): 35 s on 4 vCPUs (AMD EPYC)."]}}